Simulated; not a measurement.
{"formula": "HgCd2SeS2", "space_group": "Cmc2_1", "property": "point defect", "of": {"defect": "Hg on Cd's site"}, "method": {"name": "HSE06 supercell at one k-point, with the atoms held where r²SCAN+rVV10 left them after a search in PBEsol, and corrected for its size", "program": "VASP 6.6.1, with our DFT code for the band gap and the permittivities, and pydefect 0.10.1 for the correction"}, "notes": ["Charges from +2 to −2 were calculated, in a supercell of 48 atoms whose images lie 10.0 Å apart. There, at one mean-value k-point, away from Γ, VASP relaxed 17 defect structures with PBEsol, and then, with r²SCAN+rVV10, the best at each charge that the defect held. A relaxation stops, often at its first step in the second functional, once it is predicted to gain under 4 meV more in the first or 8 meV in the second, and that gain is counted. One that runs out of steps may have up to 50 meV left. The size correction (after Kumagai and Oba) uses a static permittivity of 11.2 to 13.3 by axis.", "An electron that might trap itself beside it wasn't sought. Only the nearest neighbours are listed, so longer bonds may be left out.", "The remaining notes are on the crystal's structure and ground state.", "Without spin–orbit coupling, a narrow gap in r²SCAN+rVV10 of a compound of Sb, Te, Hg or Tl can be too wide as well as too narrow."], "structure": {"cell": {"a": 12.623, "b": 7.278, "c": 6.87}, "sites": [["Hg", "4a", 0, 0.1774, 0], ["Cd", "8b", 0.1722, 0.3383, 0.4831], ["Se", "4a", 0, 0.1718, 0.6115], ["S", "8b", 0.1696, 0.3363, 0.114]], "relaxed_in": "r²SCAN+rVV10", "starting_structure": "a calculated one from the Alexandria database"}, "values": {"host_band_gap_eV": 1.39, "stable_charges": [0], "transition_levels": []}, "ground_state": {"method": "r²SCAN+rVV10", "program": "our DFT code", "energy_above_hull_meV_per_atom": 29, "magnetic_order": "none"}, "notes_on_the_results": {"notes": ["VASP then ran HSE06 on two of the defect's structures and on the perfect cell, with the atoms held. Those are the states that were stable in r²SCAN or might become so, and the hybrid hasn't tested any other charge. The valence-band top is the perfect cell's highest level, moved by r²SCAN's step from its k-point to the true top, and the gap of 1.4 eV is HSE06's by our DFT code. These values leave out spin–orbit coupling, which narrows the ground state's gap by 0.03 eV.", "The defect is neutral at every Fermi level, with no level found in the gap. No positive state was found to be stable in the gap (though the crossing (+2/0) lies only 0.16 eV inside the valence band). No negative state was found to be stable in the gap.", "Counting from the valence-band top, the study from r²SCAN+rVV10's energies, in the same gap, has no level in the gap.", "At a charge of 0, it has 3 S at 2.56 Å and 1 Se at 2.64 Å, where Cd had 3 S at 2.53 Å and 1 Se at 2.64 Å."], "on_the_method": {"known_error": "This sort of defect wasn't checked systematically, but donors' levels deeper than 0.1 eV were 0.3 eV from measured ones on average, and anion vacancies' 0.5 eV."}}, "run_times": {"this_property": ["Our DFT code, r²SCAN single point, 2 runs (12 atoms): 14 s (36 k-points) and 27 s (120 k-points) on 4 vCPUs (AMD EPYC).", "Our DFT code, r²SCAN single point with band energies (12 atoms, 72 k-points, bands at 84 k-points): 18 s on 16 vCPUs (AMD EPYC).", "Our DFT code, r²SCAN single point with band energies (12 atoms, 72 k-points, bands at 4 k-points): 24 s on 4 vCPUs (AMD EPYC).", "Our DFT code, HSE06 single point (12 atoms, 60 k-points): 1.8 min on 16 vCPUs (AMD EPYC).", "Our DFT code, r²SCAN single point with band energies (12 atoms, 64 k-points, bands at 4 k-points): 17 s on 4 vCPUs (AMD EPYC).", "Our DFT code, r²SCAN DFPT Γ-point phonons, permittivity and Born charges with their ground state (12 atoms, 72 k-points, further k-points of its own for the field's response): 1.8 min on 16 vCPUs (AMD EPYC).", "pydefect, finite-size charge corrections, 15 runs: 2 to 3 s each on 4 vCPUs, summing to 31 s.", "Its runs, timed or not, include those on the perfect crystal, and the semilocal search for the defect's structures."]}}